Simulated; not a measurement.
{"formula": "Mg2HfZr", "space_group": "P4mm", "property": "relaxed structure and formation energy", "method": {"name": "r²SCAN", "program": "dft", "known_error": "On alloys and other crystals with few anions or none in our tests, it missed measured formation enthalpies by 0.05 eV per atom and volumes by 1.5% on average. Its competing phases and elements may have used any of our builds. Put on one zero, their energies agreed within 0.13 meV per atom in nine of ten, but about one magnetic run in fifty ended in another state."}, "notes": ["A learned potential took the relaxation's first steps, and DFT finished it. No distortion of lower symmetry was looked for, except any that an order of spins or orbitals brings, so the crystal may be unstable against one.", "The values with spin–orbit coupling rest on a further run, with no atom moved. All the others leave it out.", "The hull is built from a list of measured and predicted phases of these elements, in the same method. Most of those were relaxed by a learned potential and then loosely by DFT, which in a few left the potential's cell as it was.", "In our tests the cohesive energies of 22 transition metals missed by 0.4 eV per atom on average, and a compound carries its elements' errors in proportion.", "The states at the Fermi level are averaged over about 0.1 eV.", "A label such as Mg1 counts that element's sites, in the structure's order.", "The formation energy is relative to hcp Mg, hcp Hf and ω-Zr (lower in r²SCAN than its usual form).", "Our list of phases has no other structure of this formula, so none was compared."], "structure": {"cell": {"a": 3.067, "c": 9.686}, "sites": [["Mg", "1a", 0, 0, 0], ["Mg", "1b", 0.5, 0.5, 0.2504], ["Hf", "1a", 0, 0, 0.5091], ["Zr", "1b", 0.5, 0.5, 0.7361]], "relaxed_in": "r²SCAN", "before_relaxation": {"source": "a calculated one from the Alexandria database", "space_group": "P4mm", "cell": {"a": 3.087, "c": 9.596}, "sites": [["Mg", "1a", 0, 0, 0], ["Mg", "1b", 0.5, 0.5, 0.2513], ["Hf", "1a", 0, 0, 0.51], ["Zr", "1b", 0.5, 0.5, 0.738]]}}, "values": {"formation_energy_eV_per_atom": -0.012, "energy_above_hull_meV_per_atom": 4, "cohesive_energy_eV_per_atom": 3.88, "band_gap_eV": 0.0, "states_at_fermi_level_per_eV_per_atom": 0.51, "unenhanced_sommerfeld_coefficient_mJ_per_K2_per_mol_of_atoms": 1.2, "density_g_per_cm3": 5.8, "volume_Å3_per_atom": 22.77, "magnetic_order": "none", "formation_energy_with_spin_orbit_eV_per_atom": -0.012, "band_gap_with_spin_orbit_eV": 0.0, "states_at_fermi_level_with_spin_orbit_per_eV_per_atom": 0.51, "dimensions_of_bonding": 3, "is_polar": true, "nearest_neighbours_Å": {"Hf–Hf": 3.07, "Mg–Mg": 3.07, "Zr–Zr": 3.07}, "neighbours": {"Mg1": "8 Mg (4 at 3.07 and 4 at 3.25 Å) and 4 Zr at 3.35 Å [cuboctahedron]", "Mg2": "8 Mg (4 at 3.07 and 4 at 3.25 Å) and 4 Hf at 3.31 Å [cuboctahedron]", "Hf": "4 Hf at 3.07 Å, 4 Zr at 3.09 Å and 4 Mg at 3.31 Å [cuboctahedron]", "Zr": "4 Zr at 3.07 Å, 4 Hf at 3.09 Å and 4 Mg at 3.35 Å [cuboctahedron]"}, "lowest_mixture_of_other_formulas": [{"formula": "Mg2HfZr2", "space_group": "I4/mmm", "share_of_atoms": 0.625, "formation_energy_eV_per_atom": -0.023, "structure_is_from": "Alexandria"}, {"formula": "MgHf", "space_group": "P4/nmm", "share_of_atoms": 0.25, "formation_energy_eV_per_atom": -0.007, "structure_is_from": "Alexandria"}, {"formula": "Mg", "share_of_atoms": 0.125}], "energy_above_that_mixture_meV_per_atom": 4}, "notes_on_the_results": {"notes": ["The relaxed crystal is itself among the listed phases, one from OQMD.", "No lower state came from starting with parallel or opposed spins."]}, "run_times": {"relaxation_and_ground_state": ["The learned potential PET-MAD, first guess at the structure, which DFT may not use (4 atoms): 16 s on 4 vCPUs (AMD EPYC).", "r²SCAN single point, 11 runs: from 7 s (4 atoms, 400 k-points, light settings) to 38 s (8 atoms, 200 k-points, spin-polarised, light settings) on 4 vCPUs (AMD EPYC), summing to 2.9 min.", "r²SCAN relaxation (4 atoms, 392 k-points, 9 steps): 19 s on 4 vCPUs (AMD EPYC).", "r²SCAN relaxation (4 atoms, 2,250 k-points, 5 steps): 14 s on 16 vCPUs (AMD EPYC).", "r²SCAN single point with band energies (4 atoms, 486 k-points, bands at 234 k-points): 15 s on 4 vCPUs (AMD EPYC).", "r²SCAN single point with density of states (4 atoms, 1,600 k-points): 22 s on 4 vCPUs (AMD EPYC).", "r²SCAN+SOC single point with density of states (4 atoms, 1,600 k-points): 15 s on 16 vCPUs (AMD EPYC).", "Together these used 24 vCPU-minutes."]}}